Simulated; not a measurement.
{"material": "amorphous Si₉₅N₅ at 2.368 g/cm³", "nominal_atomic_percent": {"N": 5.0, "Si": 95.0}, "how_its_cells_were_made": "Learned potentials (NEPs) cooled 6 melts of about 99 atoms (starting temperature 1900 to 2200 K) at 3.3 to 57 K/ps, at the stated density. Of several coolings of each, the amorphous one of lowest energy was annealed by the learned potential PET-MAD. The amorphous ones were 6 from NEP89. VASP, in r²SCAN+rVV10 without spin, then relaxed each glass's atoms at 0 K. Springs hindered gas molecules from forming while it was hot. The density is an input. So fast a quench leaves far more dangling bonds than a real film has, and the composition may really crystallise or unmix.", "cell": "Number 3 of 6. One cell's values scatter about the glass's.", "atoms_in_the_cell": {"N": 4, "Si": 93}, "structure": {"method": "A learned potential's quench, last relaxed in r²SCAN+rVV10 by our DFT code.", "cubic_cell_side_angstrom": 12.322, "positions_angstrom": {"N": [[4.89, 10.08, 4.69], [11.79, 0.45, 12.19], [10.47, 2.83, 0.06], [1.04, 2.76, 11.88]], "Si": [[10.16, 8.89, 11.79], [9.02, 8.52, 5.95], [5.8, 2.04, 3.1], [8.53, 3.93, 8.56], [8.41, 4.74, 6.41], [8.14, 8.95, 8.11], [9.35, 2.85, 5.48], [3.57, 4.18, 0.96], [10.72, 6.78, 8.5], [2.31, 10.66, 7.09], [10.06, 6.45, 6.02], [9.52, 11.12, 3.4], [4.74, 7.65, 7.12], [1.0, 11.97, 11.95], [5.94, 1.0, 5.26], [10.92, 0.56, 8.67], [10.13, 5.68, 3.63], [6.26, 0.01, 2.0], [5.26, 1.37, 8.86], [5.05, 8.55, 1.57], [9.13, 2.28, 1.1], [3.39, 5.72, 7.59], [2.9, 4.04, 4.41], [3.46, 6.23, 3.74], [11.7, 10.37, 3.49], [4.57, 6.22, 1.68], [6.63, 8.47, 12.17], [5.15, 11.4, 8.21], [12.24, 8.02, 0.17], [9.47, 3.38, 3.2], [10.05, 11.97, 5.57], [0.57, 3.78, 4.1], [11.45, 10.6, 8.89], [6.38, 4.88, 5.24], [8.58, 0.43, 8.49], [12.31, 5.67, 2.81], [5.82, 8.88, 3.81], [6.49, 7.44, 8.67], [10.65, 0.05, 10.93], [2.94, 4.43, 9.55], [12.0, 2.1, 0.42], [5.31, 7.26, 10.69], [5.09, 4.86, 10.39], [8.13, 5.27, 11.83], [10.41, 4.48, 11.74], [9.15, 11.03, 12.1], [1.04, 10.51, 10.21], [5.31, 6.93, 4.99], [6.87, 5.66, 1.77], [3.53, 2.54, 2.73], [12.22, 5.67, 0.44], [4.31, 1.82, 6.78], [8.15, 9.16, 3.85], [1.96, 1.53, 10.98], [2.11, 11.0, 1.43], [0.79, 9.13, 2.1], [7.19, 5.44, 9.59], [3.24, 10.48, 9.24], [5.21, 3.22, 12.0], [3.53, 8.72, 10.73], [1.41, 7.39, 3.59], [4.31, 1.33, 11.01], [4.35, 4.05, 6.23], [7.05, 10.59, 11.2], [11.62, 3.05, 5.96], [1.72, 4.39, 11.8], [1.18, 5.76, 7.1], [7.46, 2.13, 9.56], [4.95, 11.67, 3.95], [10.64, 4.6, 9.38], [0.09, 3.84, 8.02], [8.55, 7.14, 2.66], [10.94, 9.81, 5.69], [0.37, 9.37, 7.13], [3.86, 10.08, 0.3], [7.26, 10.87, 8.9], [0.15, 7.28, 5.61], [8.19, 0.92, 6.21], [2.79, 0.24, 3.1], [10.01, 8.77, 9.46], [1.8, 2.37, 8.81], [8.63, 0.01, 1.66], [2.11, 0.75, 7.05], [0.6, 7.46, 8.54], [7.46, 2.9, 11.9], [8.63, 7.46, 0.38], [0.51, 0.13, 3.82], [5.33, 11.86, 12.19], [4.39, 9.96, 6.38], [12.07, 2.07, 2.75], [12.22, 0.83, 5.94], [7.12, 3.9, 3.21], [1.29, 8.24, 10.65]]}}, "density": {"method": "It's an input.", "g_per_cm3": 2.37}, "pressure": {"method": "The static pressure at that density, in r²SCAN+rVV10 by our DFT code.", "known_error": "It was within 1.5 GPa of VASP's in 19 films. It depends on the quench, and isn't a prediction of a deposited film's stress.", "gpa": 0.8}, "thermal_conductivity": {"method": "Calculated by the harmonic theory of Allen and Feldman, in r²SCAN+rVV10 without spin, by our plane-wave PAW DFT code. That relaxed the cell's atoms again at its volume, to 0.003 eV/Å, and found its force constants by perturbation theory, at 500 eV and the k-point (¼, ¼, ¼). They were interpolated to 4×4×4 wavevectors. The long-ranged forces of the Born charges are left out in this cell, where the filled and empty levels at that k-point, which may be a defect's, lie within 0.5 eV, and the levels there are smeared by 0.05 eV. A mode's diffusivity sums its couplings to the others by the heat flux, and we gave that sum's delta function a Gaussian's standard deviation of 1.1 meV, which is four spacings of the lower half of the modes. The modes have Bose–Einstein statistics, and the structure is frozen at every temperature. Anharmonicity, the long free paths of sound waves, any electrons' heat and a film's interfaces are left out.", "known_error": "It failed its check, and can read far too low. For 17 films of silicon nitride, silicon and carbon at room temperature, it gave a median 0.7 of the measured value, and 0.4 to 1.0 for eight in ten. It told them apart no better than one constant does. Hydrogenated silicon came out at a third of the measured value, and a bulk diamond-like carbon at under a tenth. Three carbon films read 0.8 to 1.5 at room temperature, and 0.4 to 0.9 at 100 K.", "cautions": ["Some of these results are doubtful; see the notes after them."], "at_300_k_w_per_m_k": 0.765, "along_x_y_and_z_at_300_k_w_per_m_k": [0.808, 0.769, 0.719], "by_temperature_w_per_m_k": {"100 K": 0.46, "150 K": 0.605, "200 K": 0.687, "250 K": 0.735, "300 K": 0.765, "400 K": 0.799, "500 K": 0.815, "600 K": 0.825}, "notes_on_the_results": {"cautions": ["In this cell, halving or doubling the Gaussian changes the value at 300 K by 10%.", "In this cell, halving or doubling the Gaussian changes the value at 100 K by 15%."]}}, "run_times": ["r²SCAN+rVV10 relaxation, perturbation theory and Allen–Feldman sums in our DFT code (97 atoms): 664 s on 16 vCPUs (AMD EPYC)."]}